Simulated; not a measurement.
{"formula": "TiPd4Al5", "space_group": "P4/mmm", "property": "orbital make-up of the electronic states", "method": {"name": "r²SCAN, with Löwdin's projections of the states", "program": "our DFT code", "known_error": "In our tests on 61 crystals, our DFT code and VASP agreed within 0.05 eV on a centre and 1 point on a share nine times in ten, but another choice of orbitals often changes a share by 10 to 60% of itself, and typically moves a centre by 0.1 eV, or by 0.3 for an early metal's d and 0.7 for a metal's p."}, "notes": ["Our DFT code projects the states on free atoms' orbitals, made orthogonal by Löwdin's method, and our own script averages over energy, so counts and shares are approximate.", "A shell's centre is the mean energy of the middle 80% of its filled states, over all its element's atoms, and its marks are the means around their 10% and 90% points. Its count includes its share of the bonds, so a formally empty shell has one too.", "Energies are from the Fermi level, and states are counted down to −12 eV, or −17 for Ti 3d and Al 3p. A shell may have gaps between its marks, so its centre is a mean and needn't be a level. Weight in a distant band can pull a mark far out, and the centre too.", "Densities of states are of both spins, and are converged to about 5%, except beside narrow peaks and in dips. Those at the Fermi level are averaged over about 0.1 eV, so beside a steep edge they take in its tail.", "The rest of the states lies in shells that aren't named, such as most elements' outer s, or in no orbital, as between the atoms. Most metals' empty p shells aren't projected on, so their neighbours' counts and shares take in part of that weight."], "structure": {"cell": {"a": 2.999, "c": 16.24}, "sites": [["Ti", "1a", 0, 0, 0], ["Pd", "2g", 0, 0, 0.2109], ["Pd", "2g", 0, 0, 0.4031], ["Al", "1d", 0.5, 0.5, 0.5], ["Al", "2h", 0.5, 0.5, 0.1142], ["Al", "2h", 0.5, 0.5, 0.307]], "relaxed_in": "r²SCAN", "starting_structure": "a calculated one from the Alexandria database"}, "values": {"filled_shells": {"Ti 3d": {"electrons_per_atom": 3.0, "centre_eV": -1.33, "lower_mark_eV": -3.8, "upper_mark_eV": -0.2}, "Pd 4d": {"electrons_per_atom": 9.4, "centre_eV": -4.16, "lower_mark_eV": -6.1, "upper_mark_eV": -2.3}, "Al 3p": {"electrons_per_atom": 2.2, "centre_eV": -3.99, "lower_mark_eV": -7.8, "upper_mark_eV": -0.7}}, "states_at_the_fermi_level_per_eV_per_atom": 0.34, "mean_states_per_eV_per_atom_in_ranges_from_the_fermi_level": {"−1.5 to 0 eV": 0.48, "−0.3 to 0 eV": 0.43, "0 to 0.3 eV": 0.3, "0 to 1.5 eV": 0.33}, "shares_at_the_fermi_level_percent": {"Al 3p": 35, "Ti 3d": 31, "Pd 4d": 21, "the rest": 14}, "states_at_the_fermi_level_per_eV_per_atom_of_its_element": {"Ti 3d": 1.05, "Pd 4d": 0.18, "Al 3p": 0.24}}, "ground_state": {"method": "r²SCAN", "program": "our DFT code", "energy_above_hull_meV_per_atom": 32, "magnetic_order": "none"}, "notes_on_the_results": {"notes": ["Within 1.5 eV of the Fermi level the density of states, per eV and atom and averaged over about 0.1 eV, is highest (0.61) at +1.45 eV. Within 1.5 eV of the Fermi level it is lowest (0.24) at +0.95 eV."]}, "run_times": {"this_property": ["Our DFT code, r²SCAN single point with density of states (10 atoms, 432 k-points, 1,936-point k-mesh for the density of states): 8 s on 16 vCPUs (AMD EPYC)."]}}